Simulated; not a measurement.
{"formula": "Sb2Po2S", "space_group": "R-3m", "property": "Mössbauer parameters", "of": {"nucleus": "121Sb"}, "method": {"name": "r²SCAN+rVV10", "program": "dft", "known_error": "These runs use's own PAW data, which differ from the ground state's."}, "notes": ["The parameters are for atoms at rest. Velocities are for the γ ray of 37.13 keV. The coupling is eQVzz, for the ground level's tabulated quadrupole moment Q of −543 mb (Stone, IAEA, INDC(NDS)-0833, 2021).", "Spin–orbit coupling is left out, which can move the gradients at and beside Sb and Po. In our tests it moved some heavy elements' by next to nothing, and Bi's in Bi₂Se₃ by over half.", "The remaining notes are on the crystal's structure and ground state.", "Nearly all the compounds of Po from which the hull is built are copies of like elements' compounds, so a missing competing phase is likelier than usual."], "caution": "The crystal's structure or ground state is in some doubt; see the notes after the results.", "structure": {"cell": {"a": 4.23, "c": 30.106}, "sites": [["Sb", "6c", 0, 0, 0.3873], ["Po", "6c", 0, 0, 0.2189], ["S", "3a", 0, 0, 0]], "relaxed_in": "r²SCAN+rVV10", "starting_structure": "a guess, made by putting other elements into another crystal's structure, with its cell estimated from like compounds, by learned potentials and a fit to DFT's volumes"}, "values": {"sites": {"Sb": {"isomer_shift_mm_per_s": -6.36, "quadrupole_coupling_mm_per_s": 0.59, "Vzz_1e21_V_per_m2": -1.34, "asymmetry": 0, "Vzz_axis": "along c"}}}, "ground_state": {"method": "r²SCAN+rVV10", "program": "dft", "energy_above_hull_meV_per_atom": null, "magnetic_order": "none"}, "notes_on_the_results": {"notes": ["By Löwdin's projections in the DFT code, Sb's valence shell holds 1.93 s and 2.68 p electrons, of which the p orbital along the axis of Vzz holds 0.90 electrons, and the two across it 0.89 each on average. These counts move charge from anions to cations, so they compare only between sites with like neighbours, and to about 0.03 electron. In our tests an imbalance of under 0.2 electron followed the gradient poorly. In a few test crystals an s electron was worth about −19 mm/s of shift, and a p electron +1.", "The isomer shift is against InSb, from the density at the nucleus by a straight line that is fitted to the measured shifts of 16 sites. How well it ranks similar crystals hasn't been tested.", "The remaining notes are on the crystal's structure and ground state.", "The ground state's bands, in r²SCAN+rVV10, touch or overlap only slightly, and that functional can close a real gap.", "We don't give the energy above the hull, which is in doubt."]}, "run_times": {"this_property": ["r²SCAN+rVV10 single point with electric field gradients (5 atoms, 3,267 k-points): 97 s on 4 vCPUs (Intel Xeon).", "r²SCAN+rVV10 single point with electric field gradients on a coarser k-mesh as a check (5 atoms, 1,350 k-points): 31 s on 4 vCPUs (Intel Xeon).", "r²SCAN+rVV10 single point (5 atoms, 338 k-points): 22 s on 4 vCPUs (Intel Xeon).", "Together these used 10 vCPU-minutes."]}}